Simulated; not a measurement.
{"formula": "La5Zn2Sb", "space_group": "I4/mcm", "property": "relaxed structure and formation energy", "method": {"name": "r²SCAN", "program": "dft", "known_error": "On alloys and other crystals with few anions or none in our tests, it missed measured formation enthalpies by 0.05 eV per atom and volumes by 1.5% on average. Its competing phases and elements may have used any of our builds. Put on one zero, their energies agreed within 0.13 meV per atom in nine of ten, but about one magnetic run in fifty ended in another state."}, "notes": ["The values with spin–orbit coupling rest on a further run, with no atom moved and the spins started along c. All the others leave it out.", "The hull is built from a list of measured and predicted phases of these elements, in the same method. Most of those were relaxed by a learned potential and then loosely by DFT, which in a few left the potential's cell as it was.", "The states at the Fermi level are averaged over about 0.1 eV.", "A label such as La1 counts that element's sites, in the structure's order.", "The formation energy is relative to double hcp La, hcp Zn and rhombohedral Sb.", "Our list of phases has no other structure of this formula, so none was compared."], "caution": "Some of these results are doubtful; see the notes after them.", "values": {"formation_energy_eV_per_atom": -0.552, "energy_above_hull_meV_per_atom": 26, "cohesive_energy_eV_per_atom": 3.7, "band_gap_eV": 0.0, "states_at_fermi_level_per_eV_per_atom": 0.79, "unenhanced_sommerfeld_coefficient_mJ_per_K2_per_mol_of_atoms": 1.87, "density_g_per_cm3": 6.38, "volume_Å3_per_atom": 30.79, "magnetic_order": "ferromagnetic", "kind_of_order_is_decided_in_this_method": true, "net_moment_μB_per_formula_unit": 0.63, "formation_energy_with_spin_orbit_eV_per_atom": -0.553, "band_gap_with_spin_orbit_eV": 0.0, "states_at_fermi_level_with_spin_orbit_per_eV_per_atom": 0.78, "dimensions_of_bonding": 3, "is_polar": false, "nearest_neighbours_Å": {"La–Zn": 3.14, "La–Sb": 3.28}, "neighbours": {"La1": "2 Sb at 3.28 Å, 4 Zn at 3.35 Å and 8 La at 3.78 Å", "La2": "3 Zn (1 at 3.14 and 2 at 3.19 Å), 2 Sb at 3.55 Å and 7 La at 3.60 to 3.87 Å", "Zn": "8 La (2 at 3.14, 4 at 3.19 and 2 at 3.35 Å)", "Sb": "10 La (2 at 3.28 and 8 at 3.55 Å)"}, "shortest_distances_of_other_pairs_Å": {"Zn–Zn": 3.42}, "lowest_mixture_of_other_formulas": [{"formula": "La2Sb", "space_group": "I4/mmm", "share_of_atoms": 0.375, "formation_energy_eV_per_atom": -1.083, "structure_is_from": "the Materials Project"}, {"formula": "La2Zn", "space_group": "I4/mmm", "share_of_atoms": 0.375, "formation_energy_eV_per_atom": -0.242, "structure_is_by_analogy": true}, {"formula": "LaZn", "space_group": "Pm-3m", "share_of_atoms": 0.25, "formation_energy_eV_per_atom": -0.329, "structure_is_from": "the Materials Project"}], "energy_above_that_mixture_meV_per_atom": 26}, "structure": {"cell": {"a": 8.67, "c": 13.109}, "sites": [["La", "4c", 0, 0, 0], ["La", "16l", 0.1562, 0.6562, 0.1445], ["Zn", "8h", 0.3607, 0.8607, 0], ["Sb", "4a", 0, 0, 0.25]], "relaxed_in": "r²SCAN", "before_relaxation": {"source": "a calculated one from the Alexandria database", "space_group": "I4/mcm", "cell": {"a": 8.622, "c": 13.126}, "sites": [["La", "4c", 0, 0, 0], ["La", "16l", 0.1575, 0.6575, 0.1465], ["Zn", "8h", 0.3626, 0.8626, 0], ["Sb", "4a", 0, 0, 0.25]]}}, "notes_on_the_results": {"notes": ["DFT reaches this structure both by itself and after a learned potential has taken the relaxation's first steps. No distortion of lower symmetry was looked for, except any that an order of spins or orbitals brings, so the crystal may be unstable against one.", "DFT often gives a metal weak moments that the real one lacks, so this one's may not be real."]}, "run_times": {"relaxation_and_ground_state": ["The learned potential PET-MAD, first guess at the structure, which DFT may not use (16 atoms): 13 s on 4 vCPUs (Intel Xeon).", "r²SCAN single point, 3 runs (16 atoms): from 13 s (5×5×5 k-mesh, light settings) to 50 s (3×3×3 k-mesh, spin-polarised) on 4 vCPUs (AMD EPYC), summing to 1.7 min.", "r²SCAN single point, 10 runs: from 13 s (16 atoms, 200 k-points) to 2.4 min (32 atoms, 64 k-points, spin-polarised, light settings) on 16 vCPUs (AMD EPYC), summing to 8.0 min.", "r²SCAN relaxation, 3 runs (16 atoms): from 10 s (75 k-points, 4 steps) to 1.7 min (5×5×5 k-mesh, spin-polarised, 7 steps) on 16 vCPUs (AMD EPYC), summing to 2.3 min.", "r²SCAN single point with band energies (16 atoms, 200 k-points, bands at 61 k-points, spin-polarised): 83 s on 16 vCPUs (AMD EPYC).", "r²SCAN single point with density of states (16 atoms, 75 k-points, 600-point k-mesh for the density of states, spin-polarised): 47 s on 16 vCPUs (AMD EPYC).", "r²SCAN+SOC single point with density of states (16 atoms, 75 k-points, 600-point k-mesh for the density of states): 2.4 min on 16 vCPUs (AMD EPYC).", "Together these used 4.1 vCPU-hours."]}}